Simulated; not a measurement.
{"formula": "LaIn3", "space_group": "Pm-3m", "property": "relaxed structure and ground state", "method": {"name": "r²SCAN", "program": "dft", "in_general": "The crystal is relaxed with density functional theory in a plane-wave PAW code, using r²SCAN, a meta-GGA functional, with spin. DFT starts from a learned potential's guess (PET-MAD or PET-OMat) where that lies near the starting structure, and from the starting structure too where the guess goes far. A few collinear magnetic orders are tried wherever a moment survives, and the relaxation keeps the starting symmetry unless such an order lowers it. All this is at 0 K, for perfectly ordered crystals, without zero-point energy, spin–orbit coupling, a Hubbard U or long-range dispersion forces."}, "structure": {"cell": {"a": 4.767}, "sites": [["La", "1a", 0, 0, 0], ["In", "3c", 0, 0.5, 0.5]], "relaxed_in": "r²SCAN", "starting_structure": "a calculated one from the Materials Project", "before_relaxation": {"space_group": "Pm-3m", "cell": {"a": 4.774}, "sites": [["La", "1a", 0, 0, 0], ["In", "3c", 0, 0.5, 0.5]]}}, "values": {"volume_Å3_per_atom": 27.08, "density_g_per_cm3": 7.41, "formation_energy_eV_per_atom": -0.589, "cohesive_energy_eV_per_atom": 3.37, "band_gap_eV": 0.0, "magnetic_order": "none"}, "notes_on_the_results": {"notes": ["Relaxed LaIn₃: space group Pm-3m, 4 atoms in the primitive cell, 27.08 Å³ per atom, 7.41 g/cm³", "Neighbours: La has 12 In at 3.37 Å [cuboctahedron]. In has 4 La at 3.37 Å and 8 In at 3.37 Å [cuboctahedron].", "Formation energy: −0.589 eV per atom, from double hcp La (space group P6_3/mmc) and tetragonal In (space group I4/mmm).", "Magnetism: no moments. No lower state came from starting with parallel or opposed spins.", "Band gap (r²SCAN): none, so it is a metal. The density of states at the Fermi level, averaged over about 0.1 eV, is 0.58 per eV per atom."]}, "run_times": {"this_calculation": ["r²SCAN single point, 8 runs: from 3 s (4 atoms, 500 k-points, light settings) to 11 s (8 atoms, 250 k-points, spin-polarised, light settings) on 4 vCPUs, summing to 47 s.", "r²SCAN relaxation, 2 runs (4 atoms, 4 steps): 5 s (500 k-points) and 14 s (2,048 k-points) on 4 vCPUs.", "r²SCAN single point with band energies (4 atoms, 500 k-points, bands at 85 k-points): 8 s on 4 vCPUs (Intel Xeon).", "Together these used 4.9 vCPU-minutes."]}}